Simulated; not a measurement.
{"formula": "CaLaBr4", "space_group": "C2/c", "property": "optical response and colour of a metal", "method": {"name": "r²SCAN+rVV10", "program": "dft", "known_error": "In our tests on 21 metals, its reflectance near 633 nm missed the measured one by 4 percentage points in the median, but by 19 to 28 in copper, TiN and AuAl₂, and in an earlier test by 38 in VN."}, "notes": ["The spectrum is that of independent particles, without local fields or spin–orbit coupling. The free electrons' damping isn't calculated, but taken as 0.1 eV. The transitions between bands are smeared by 0.1 eV, and their lifetimes, which would smooth peaks and dips, are left out.", "A reflectance is a flat surface's at normal incidence, and the colour is that of its mirror reflection in daylight. They and ε are means over polarisations. The film is free-standing and has that mean ε, and the sunlight is AM1.5G. The sphere is far smaller than the wavelength, and a value for a range is a mean over photon energy. The dip is the lowest clear local minimum from 390 to 750 nm, and its place is only rough.", "The lowest plasmon is taken as the first energy at which ε₁ rises through zero with an ε₂ under 2, or under 5 if that zero is sharp. The strongest peak of energy loss can lie far higher."], "caution": "The crystal's structure or ground state is in some doubt; see the notes after the results.", "values": {"unscreened_plasma_energy_of_free_electrons_eV": 1.75, "least_unscreened_plasma_energy_over_polarisations_eV": 0.08, "polarisation_of_plasmon_and_onset": "in the direction in which the crystal conducts best", "lowest_plasmon_eV": 1.21, "interband_onset_eV": 0.39, "width_of_clear_window_above_plasmon_eV": 0.15, "reflectance_percent": {"450 nm": 13, "550 nm": 15, "633 nm": 20, "650 nm": 20}, "permittivity_at_633_nm": {"ε1": 3.2, "ε2": 2.8}, "dip_in_reflectance": {"wavelength_nm": 410, "reflectance_percent": 8}, "interband_ε2": {"0.5 eV": 0.93, "0.75 eV": 0.69, "1 eV": 0.57, "1.25 eV": 0.63, "1.5 eV": 1.3, "2 eV": 2.7, "3 eV": 0.32, "5 eV": 0.13}, "colour_CIELAB": {"L*": 47, "a*": 6, "b*": 9, "C*": 11}, "sunlight_absorbed_by_an_opaque_piece_percent": 81, "daylight_through_a_10_nm_film_percent": 82, "width_of_hyperbolic_range_eV": 0.83, "absorption_of_a_small_sphere_in_water_um2_per_um3": {"400 to 700 nm": 10, "700 to 1350 nm": 7.2}, "mean_interband_ε2_from_800_to_2500_nm": 0.76}, "structure": {"cell": {"a": 9.447, "b": 13.463, "c": 7.033, "beta": 126.67}, "sites": [["Ca", "4e", 0, 0.1353, 0.25], ["La", "4e", 0, 0.5048, 0.25], ["Br", "8f", 0.1314, 0.3189, 0.5889], ["Br", "8f", 0.1846, 0.0627, 0.7453]], "relaxed_in": "r²SCAN+rVV10", "starting_structure": "a calculated one from the Alexandria database"}, "ground_state": {"method": "r²SCAN+rVV10", "program": "dft", "energy_above_hull_meV_per_atom": 23, "magnetic_order": "none"}, "notes_on_the_results": {"notes": ["The free electrons' plasma energy is 1.75 eV (3.0 along c, 0.1 perpendicular to the bc plane and 0.1 along b). The plasmon is given for light polarised in the direction in which the crystal conducts best. With the transitions between bands, the lowest plasmon lies at 1.21 eV, where that polarisation's ε₁ rises through zero and ε₂, with the free electrons' part, is 1.1.", "Up to 8 eV, the mean ε₂ of the transitions between bands has local peaks of 2.9 at 1.9 eV and 7.9 at 6.5 eV. For light polarised in the direction in which the crystal conducts best, the ε₂ of the transitions between bands first reaches 1 at 0.39 eV. It stays under 1 from the plasmon up to 1.36 eV, which is a clear window of 0.15 eV.", "At 633 nm, by axis, ε is 0.66 + 6.3i at 3° from c, 4.4 + 0.74i along b and 4.5 + 1.4i nearly perpendicular to the bc plane. Depending on the polarisation, the reflectance runs from 13 to 32%, a contrast of 19 points.", "Between 0.5 and 5 eV, a small sphere of it in water absorbs with its most prominent peak at 1.02 eV, where its cross-section for each volume is 28 μm² per μm³ and ε is −3.4 + 1.3i for the polarisation that absorbs most. The sphere's plasmon needs ε₁ near −3.5 and a small ε₂.", "From 0.3 eV, the lowest energy that is looked at, to 1.13 eV the crystal is hyperbolic: ε₁ is negative for one polarisation and positive for another, and in both larger in size than ε₂. The loss matters least at 0.72 eV, where ε is −14 + 3.3i along c and 4.5 + 0.36i along b. Its upper end is set by the negative ε₁, and just beyond it ε is −1.1 + 1.1i along c.", "Its free electrons move almost only along one direction. Such a metal often opens a gap by a Peierls distortion, which needs a larger cell or less symmetry than the relaxation allows. r²SCAN+rVV10 misplaces the f levels of La, so the transitions from or to them are unreliable.", "The remaining notes are on the crystal's structure and ground state.", "The ground state's bands, in r²SCAN+rVV10, touch or overlap only slightly, and that functional can close a real gap."]}, "run_times": {"this_property": ["r²SCAN+rVV10 single point with independent-particle optics (12 atoms, 90 k-points, 181 bands, k·p interpolation between the k-points): 38 s on 16 vCPUs (Intel Xeon)."]}}